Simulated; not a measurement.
{"formula": "Y4CoPt", "space_group": "C2/c", "property": "altermagnetism and spin splitting", "method": {"name": "r²SCAN", "program": "dft", "known_error": "Its classing of a given order agreed with a second analysis for all 137 antiferromagnets in our tests, so it is as sure as the calculated order and structure."}, "notes": ["The values leave out spin–orbit coupling.", "The remaining notes are on the crystal's structure and ground state.", "r²SCAN puts the magnetic metals Cr, Fe and Co too low in energy beside many of their compounds, so one that has been made can seem unstable, most of all where that element is among its competing phases.", "r²SCAN can give a metal moments that are too large, or that the real one lacks, and can choose the wrong order."], "structure": {"cell": {"a": 8.892, "b": 13.054, "c": 6.318, "beta": 123.96}, "sites": [["Y", "8f", 0.1267, 0.1758, 0.0989], ["Y", "8f", 0.2032, 0.438, 0.2706], ["Co", "4e", 0, 0.9999, 0.25], ["Pt", "4e", 0, 0.6353, 0.25]], "relaxed_in": "r²SCAN", "starting_structure": "a calculated one from the Alexandria database"}, "values": {"is_altermagnet": false, "largest_spin_moment_within_a_sphere_μB": 1.15}, "ground_state": {"method": "r²SCAN", "program": "dft", "energy_above_hull_meV_per_atom": 64, "magnetic_order": "antiferromagnetic"}, "notes_on_the_results": {"notes": ["In the calculated order, spins are parallel out to 7.50 Å, and opposed in all of the Co–Co pairs at 7.53 Å and in none at 7.59 Å. The real crystal's pattern can be another.", "It isn't an altermagnet, since a translation takes one spin's atoms to the other's, which makes the two spins' bands the same at every k-point. None of the orders that were searched is one."]}}